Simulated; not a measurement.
{"formula": "TlPuO3(SeO3)", "space_group": "P1", "property": "effective masses", "method": {"name": "r²SCAN without spin–orbit coupling or phonons, as the bare bands' conductivity masses, averaged over each edge's carriers at 300 K", "program": "The DFT code and BoltzTraP2 26.3.1", "known_error": "We have no test on magnets or on bands as narrow as its electrons', whose masses depend strongly on the functional, and whose real carriers often hop as small polarons."}, "notes": ["A carrier's mass is the harmonic mean over directions.", "The distance to the next band is the least at one k-point, among the states within 0.1 eV of the edge.", "A density-of-states mass is that of one band with both spins which would hold as many carriers.", "The moments are held in their order, which a real crystal may have lost at 300 K. Another order, even of nearly the same energy, can halve or double a heavy mass.", "Values are capped at 50 mₑ. A heavier mass is only rough, and the interpolation's noise can make it far too light.", "In reality an actinide's 5f bands are much changed by spin–orbit coupling and by correlation, which are left out, so the figures for any edge that is made of them are only a rough guide.", "Coordinates of k are in the reciprocal axes of the conventional cell.", "The remaining notes are on the crystal's structure and ground state.", "A partly filled 5f shell has several states in r²SCAN, and a calculation can end in one that is up to 0.1 eV per atom above the lowest, with another gap and another ranking of the magnetic orders.", "r²SCAN puts the filled 5f levels of plutonium too high and the empty ones too low, so the real gap may be much wider than r²SCAN's, as it was by 1.5 to 2 eV in our tests of three dioxides.", "With spin–orbit coupling a gap in r²SCAN is usually too narrow, so it needn't be nearer the real one than the gap without.", "r²SCAN can choose the wrong magnetic order, or give one to a crystal that really has none."], "caution": "Some of these results are doubtful; see the notes after them.", "structure": {"cell": {"a": 5.245, "b": 5.934, "c": 6.335, "alpha": 121.63, "beta": 91.7, "gamma": 90.79}, "sites": [["Tl", "1a", 0, 0, 0], ["Pu", "1a", 0.5337, 0.6411, 0.3176], ["Se", "1a", 0.5436, 0.247, 0.5627], ["O", "1a", 0.3311, 0.3623, 0.0672], ["O", "1a", 0.3193, 0.6943, 0.5502], ["O", "1a", 0.3587, 1.0045, 0.3168], ["O", "1a", 0.7366, 0.3584, 0.4221], ["O", "1a", 0.735, 1.0264, 0.5934], ["O", "1a", 0.7659, 0.5983, 0.102]], "relaxed_in": "r²SCAN", "starting_structure": "a calculated one from the Alexandria database"}, "values": {"electron_mass_mₑ": 21, "electron_masses_by_direction_mₑ": {"at 4° from b": 8.6, "at 22° from [101]": "over 50", "at 18° from [1−1−1]": "over 50"}, "electron_density_of_states_mass_mₑ": 14, "effective_density_of_conduction_states_at_300_K_per_cm3": 1.3e+21, "conduction_bottom_at": "near k = (0.29, −0.52, 0.22)", "distance_to_the_next_conduction_band_of_its_spin_eV": 0.02, "distance_to_the_conduction_bottom_of_the_other_spin_eV": 0.15, "hole_mass_mₑ": 2.4, "hole_masses_by_direction_mₑ": {"at 24° from the normal to the ab plane": 1.3, "at 24° from the normal to the bc plane": 3.3, "at 11° from b": 5.4}, "hole_density_of_states_mass_mₑ": 3.1, "effective_density_of_valence_states_at_300_K_per_cm3": 1.3e+20, "valence_top_at": "near k = (0.24, 0.02, 0.32)", "distance_to_the_next_valence_band_of_its_spin_eV": 0.3, "distance_to_the_valence_top_of_the_other_spin_eV": 0.06}, "ground_state": {"method": "r²SCAN", "program": "dft", "energy_above_hull_meV_per_atom": 154, "magnetic_order": "ferromagnetic", "kind_of_order_is_decided_in_this_method": false}, "notes_on_the_results": {"notes": ["Electrons, whose edge lies at a point near k = (0.29, −0.52, 0.22): 8.57 mₑ at 4° from b, 60 at 22° from [101] and 120 at 18° from [1−1−1], with a harmonic mean of 21.2. Their density-of-states mass, that of one band with both spins which would hold as many carriers as all their valleys do, is 13.7 mₑ. At the edge's own wavevector, the next band of its spin lies 0.14 eV higher. Among the states within 0.1 eV of the edge, that vertical distance falls to about 0.02 eV. The other spin's edge lies about 0.15 eV higher.", "HSE06 puts the conduction bottom at zone-boundary point k = (0, 0.5, −0.5), so the electrons' masses may differ from these.", "HSE06 puts the valence top near k = (0.25, 0.25, 0.25), so the holes' masses may differ from these.", "The remaining notes are on the crystal's structure and ground state.", "The ground state's moments on plutonium are the spins alone, without the orbital moments that spin–orbit coupling brings. The real moments on plutonium, and their order, may be quite different, or they may vanish.", "The magnetic order is undecided, since the lowest states are too close to rank with confidence.", "The gap depends on the order: in r²SCAN and on the same k-points, another state, with opposed spins and no net moment, has a gap that is 0.05 eV wider."]}, "run_times": {"this_property": ["r²SCAN single point with band energies, 6 runs (9 atoms, 294 k-points, spin-polarised): from 80 s (bands at 2 k-points) to 2.5 min (bands at 302 k-points) on 16 vCPUs (Intel Xeon), summing to 11 min.", "BoltzTraP2, band interpolation and Boltzmann transport (9 atoms, 9 bands, 695 irreducible k-points): 16 s on 4 vCPUs (AMD EPYC).", "Together these used 3.0 vCPU-hours."]}}